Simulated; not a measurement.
{"material": "CuZn(110) on BeAl₂O₄(100) (olivine structure)", "family": "metal films on oxides and halides", "design": {"metal": "CuZn(110)", "substrate": "BeAl2O4(100)"}, "interface": "CuZn(110) on BeAl₂O₄(100) (olivine structure)", "metal_structure": "caesium chloride", "model": "A clean film on a clean face, at 0 K. It is strained to a common cell with at least six of its atoms to a layer, and never to a smaller one or a multiple of that, even where the two lattices match, so it usually meets the face at many different sites. The work of adhesion is the work to part them, or twice the metal's surface energy if that is less. The contact angle follows from it by the Young–Dupré equation.", "method": "r²SCAN+rVV10 with PAW at 450 eV, in the DFT code. The learned potential PET-MAD searched for the face's reconstruction and the film's placing, and DFT relaxed the lowest that it found, with the ceramic's lower half held and the film's outer layers rigid. There is no dipole correction. Each material's crystal and surface energy, and an insulator's band edges, were calculated once beforehand, and aren't among this design's timed runs.", "check_against_measurements": {"summary": "The work of adhesion was compared with published wetting, mostly read at second hand (Harding 1970, Ogino 1973, Li 1992, Gladkikh 2015, and others). Nearly all is of liquid drops, whose works were divided by 0.78, the median ratio of the liquids' measured tensions to the calculated surface energies. On 46 pairs, changes were 0.73 J/m² off, against 0.84 for predicting none, but changes of substrate alone were no better than predicting none, and Fe, Co and Ni on silica came out about 1 J/m² too low. So the least change is supported only for a change of metal. A single contact angle, fitted to all pairs, does better, at 0.60. Pairs that reacted in the laboratory were left out, though some are allowed here, such as Ti on MgO. The angle was not scored, and the height and the barrier are unchecked. Three pairs that were found later, on Y₂O₃ and BaTiO₃, were missed by 0.4 to 0.6 J/m², and leave those figures nearly as they are. Only 16 of the listed crystals were compared, so the rest are unchecked, as are films of Sb, Bi and compounds.", "properties": {"work of adhesion": {"bar": "missed, with an error in a change of 0.73 J/m² where at most 0.45 was allowed, and 73% of signs right where 80% were needed", "least_change_taken_as_resolved": "0.8 J/m²"}}, "failed": {"a work of adhesion's change between two substrates": "an error in a change of 0.68 J/m², against a bar of 0.45 and 0.60 for predicting no change"}}, "warnings": ["The film is perfectly ordered, and none of its elements is let gather at a face. Its contact angle is only formal."], "caution": "Some of these results are doubtful; see the notes after them.", "work_of_adhesion_J_per_m2": 1.59, "work_to_part_J_per_m2": 1.59, "work_to_part_before_sides_relax_J_per_m2": 3.23, "work_to_part_by_PET_MAD_J_per_m2": 1.32, "given_back_as_sides_relax_J_per_m2": {"film": 0.74, "ceramic": 0.89}, "contact_angle_degrees": 91, "metal_surface_energy_J_per_m2": 1.61, "ceramic_surface_energy_mean_of_both_faces_J_per_m2": 2.44, "first_layer_above_highest_ceramic_atom_angstrom": 1.84, "first_layer_to_nearest_ceramic_atom": {"Cu–Al": {"least_angstrom": 2.49, "mean_angstrom": 2.8, "film_atoms": 8, "film_atoms_near_the_least": 6, "near_means_within_angstrom": 0.35}, "Cu–O": {"least_angstrom": 2.93, "mean_angstrom": 3.2, "film_atoms": 8, "film_atoms_near_the_least": 5, "near_means_within_angstrom": 0.35}, "Cu–Be": {"least_angstrom": 3.53, "mean_angstrom": 3.87, "film_atoms": 8, "film_atoms_near_the_least": 5, "near_means_within_angstrom": 0.35}, "Zn–Al": {"least_angstrom": 2.64, "mean_angstrom": 2.95, "film_atoms": 8, "film_atoms_near_the_least": 4, "near_means_within_angstrom": 0.35}, "Zn–O": {"least_angstrom": 2.04, "mean_angstrom": 2.66, "film_atoms": 8, "film_atoms_near_the_least": 4, "near_means_within_angstrom": 0.35}, "Zn–Be": {"least_angstrom": 2.62, "mean_angstrom": 3.44, "film_atoms": 8, "film_atoms_near_the_least": 4, "near_means_within_angstrom": 0.35}}, "in_the_top_angstrom_of_a_cell_of_the_bare_face": "4 O, 1 Al and 1 Be", "area_angstrom2": 96.5, "film_principal_strains": [0.0289, -0.0185], "angle_as_laid_between_film_shortest_in_plane_bond_and_face_shortest_repeat_degrees": 15.4, "k_mesh": [3, 3, 1], "electron_barrier_with_HSE06_edges_eV": 4.39, "ceramic_HSE06_gap_on_its_mesh_eV": 8.39, "barrier_range_over_the_middle_atoms_eV": 0.53, "barrier_definition": "The bulk's HSE06 conduction edge, lined up on the electrostatic potential at the slab's middle atoms, less the slab's r²SCAN+rVV10 Fermi level. The range is the span of those atoms' line-ups. That span is between single sites of a thin, relaxed slab, and isn't the mean's error. In 173 test designs the innermost atoms alone moved the mean by at most about 0.25 eV.", "bulk_HSE06_and_r2SCAN_edges_seconds_on_16_CPUs": 66, "crystals": ["BeAl₂O₄ is indexed in Pnma, with a = 9.386 Å, b = 5.464 Å, c = 4.415 Å, as DFT relaxed it. It started from the Crystallography Open Database's entry 9005861, which PET-MAD relaxed first.", "CuZn is indexed in Pm-3m, with a = 2.906 Å, as DFT relaxed it. It started from the Crystallography Open Database's entry 9008814, which PET-MAD relaxed first."], "structure_relaxed_by_PET_MAD": {"cell_angstrom": [[0.0, -8.831, 0.0], [10.928, -4.415, 0.0], [0.0, 0.0, 27.667]], "elements": ["Al", "Al", "Al", "Al", "O", "O", "O", "O", "O", "O", "O", "O", "Be", "Be", "Be", "Be", "O", "O", "O", "O", "O", "O", "O", "O", "Al", "Al", "Al", "Al", "Al", "Al", "Al", "Al", "O", "O", "O", "O", "O", "O", "O", "O", "Be", "Be", "Be", "Be", "O", "O", "O", "O", "O", "O", "O", "O", "Al", "Al", "Al", "Al", "Al", "Al", "Al", "Al", "O", "O", "O", "O", "O", "O", "O", "O", "Be", "Be", "Be", "Be", "O", "O", "O", "O", "O", "O", "O", "O", "Al", "Al", "Al", "Al", "Al", "Al", "Al", "Al", "O", "O", "O", "O", "O", "O", "O", "O", "Be", "Be", "Be", "Be", "O", "O", "O", "O", "O", "O", "O", "O", "Al", "Al", "Al", "Al", "Zn", "Zn", "Zn", "Zn", "Zn", "Zn", "Zn", "Zn", "Cu", "Cu", "Cu", "Cu", "Cu", "Cu", "Cu", "Cu", "Zn", "Zn", "Zn", "Zn", "Zn", "Zn", "Zn", "Zn", "Cu", "Cu", "Cu", "Cu", "Cu", "Cu", "Cu", "Cu", "Zn", "Zn", "Zn", "Zn", "Zn", "Zn", "Zn", "Zn", "Cu", "Cu", "Cu", "Cu", "Cu", "Cu", "Cu", "Cu", "Zn", "Zn", "Zn", "Zn", "Zn", "Zn", "Zn", "Zn", "Cu", "Cu", "Cu", "Cu", "Cu", "Cu", "Cu", "Cu"], "positions_angstrom": [[1.364, -4.686, 5.519], [1.364, -9.101, 5.519], [6.828, -4.686, 5.519], [6.828, -9.101, 5.519], [5.38, -5.501, 5.5], [5.38, -9.916, 5.5], [10.844, -5.501, 5.5], [10.844, -9.916, 5.5], [2.813, -5.5, 5.5], [2.813, -9.916, 5.5], [8.277, -5.5, 5.5], [8.277, -9.916, 5.5], [4.097, -4.747, 6.069], [4.097, -9.162, 6.069], [9.56, -4.747, 6.069], [9.56, -9.162, 6.069], [4.097, -7.661, 6.333], [4.097, -3.246, 6.333], [9.561, -7.661, 6.333], [9.561, -12.077, 6.333], [1.365, -7.681, 6.449], [1.365, -3.266, 6.449], [6.829, -7.681, 6.449], [6.829, -3.266, 6.449], [5.394, -6.652, 7.04], [5.394, -2.237, 7.04], [10.858, -6.652, 7.04], [10.858, -11.068, 7.04], [2.8, -6.652, 7.04], [2.8, -2.237, 7.04], [8.264, -6.652, 7.04], [8.264, -11.068, 7.04], [4.097, -5.509, 7.7], [4.097, -9.924, 7.7], [9.561, -5.509, 7.7], [9.561, -9.924, 7.7], [1.365, -5.653, 7.851], [1.365, -1.238, 7.851], [6.829, -5.653, 7.851], [6.829, -10.069, 7.851], [1.365, -8.529, 8.078], [1.365, -4.114, 8.078], [6.829, -8.529, 8.078], [6.829, -4.114, 8.078], [0.095, -7.742, 8.639], [0.095, -3.327, 8.639], [5.559, -7.742, 8.639], [5.559, -3.327, 8.639], [2.635, -7.742, 8.64], [2.635, -3.327, 8.64], [8.099, -7.742, 8.64], [8.099, -3.327, 8.64], [4.098, -8.807, 9.202], [4.098, -4.392, 9.202], [9.562, -8.807, 9.202], [9.562, -4.392, 9.202], [1.365, -6.589, 9.635], [1.368, -2.172, 9.632], [6.829, -6.592, 9.63], [6.832, -11.0, 9.627], [5.378, -5.541, 10.242], [5.375, -9.956, 10.24], [10.842, -5.535, 10.23], [10.845, -9.948, 10.233], [2.818, -5.543, 10.246], [2.813, -9.954, 10.246], [8.28, -5.536, 10.228], [8.279, -9.948, 10.235], [4.096, -6.328, 10.879], [4.093, -1.908, 10.88], [9.563, -6.321, 10.859], [9.563, -10.727, 10.872], [4.096, -7.884, 10.95], [4.096, -3.469, 10.941], [9.563, -7.874, 10.936], [9.567, -12.286, 10.926], [1.356, -7.668, 11.168], [1.367, -3.26, 11.16], [6.828, -7.672, 11.16], [6.836, -3.261, 11.147], [5.483, -8.831, 11.782], [5.481, -4.409, 11.772], [0.018, -4.403, 11.771], [0.015, 0.018, 11.764], [2.708, -8.824, 11.798], [2.715, -4.414, 11.787], [8.179, -8.817, 11.785], [8.187, -4.394, 11.747], [4.102, -5.527, 12.439], [4.096, -9.938, 12.433], [9.56, -5.501, 12.398], [9.565, -9.924, 12.404], [1.359, -5.356, 12.609], [1.345, -0.94, 12.6], [6.846, -5.359, 12.594], [6.833, -9.77, 12.601], [1.358, -6.901, 12.679], [1.37, -2.48, 12.652], [6.838, -6.91, 12.657], [6.838, -11.307, 12.642], [0.035, -7.639, 13.338], [0.06, -3.217, 13.316], [5.535, -7.657, 13.316], [5.541, -3.244, 13.28], [2.645, -7.659, 13.32], [2.676, -3.231, 13.306], [8.14, -7.635, 13.31], [8.162, -3.216, 13.291], [4.083, -6.743, 13.777], [4.124, -2.309, 13.784], [9.558, -6.661, 13.758], [9.555, -11.046, 13.811], [6.973, -13.246, 14.426], [6.766, -8.829, 14.622], [5.066, -13.696, 16.094], [12.227, -17.613, 14.546], [12.055, -13.274, 14.566], [9.399, -16.679, 16.147], [14.333, -13.905, 15.989], [13.418, -19.276, 16.051], [7.258, -15.066, 16.131], [5.65, -10.658, 15.978], [4.682, -7.322, 16.193], [10.79, -19.073, 15.976], [9.657, -14.188, 16.021], [8.364, -10.196, 16.008], [14.184, -16.378, 16.182], [11.948, -15.096, 16.152], [8.405, -14.186, 18.156], [7.175, -10.531, 18.107], [5.772, -15.277, 18.154], [12.302, -17.215, 17.589], [11.405, -13.272, 17.819], [9.825, -9.382, 18.115], [4.802, -11.8, 18.057], [13.932, -12.236, 18.007], [7.291, -12.525, 16.677], [5.112, -9.104, 18.014], [14.497, -18.404, 18.123], [10.498, -15.62, 18.15], [9.408, -11.841, 17.78], [7.712, -16.806, 17.981], [13.411, -14.909, 18.16], [11.926, -10.818, 18.116], [7.818, -12.405, 20.112], [6.452, -8.542, 20.112], [5.086, -13.509, 20.112], [11.916, -15.165, 20.112], [10.55, -11.301, 20.112], [9.184, -16.269, 20.112], [14.648, -14.061, 20.112], [13.282, -19.028, 20.112], [7.134, -14.889, 20.112], [5.768, -11.025, 20.112], [4.402, -7.162, 20.112], [11.232, -17.648, 20.112], [9.866, -13.785, 20.112], [8.5, -9.922, 20.112], [13.964, -16.545, 20.112], [12.598, -12.681, 20.112], [8.5, -14.337, 22.167], [7.134, -10.473, 22.167], [5.769, -15.441, 22.167], [12.598, -17.097, 22.167], [11.232, -13.233, 22.167], [9.866, -9.37, 22.167], [4.403, -11.577, 22.167], [13.964, -12.129, 22.167], [6.452, -12.957, 22.167], [5.086, -9.094, 22.167], [14.647, -18.476, 22.167], [10.55, -15.717, 22.167], [9.184, -11.853, 22.167], [7.818, -16.821, 22.167], [13.282, -14.613, 22.167], [11.916, -10.749, 22.167]]}, "structure_relaxed_by_DFT": {"cell_angstrom": [[0.0, -8.831, 0.0], [10.928, -4.415, 0.0], [0.0, 0.0, 27.667]], "elements": ["Al", "Al", "Al", "Al", "O", "O", "O", "O", "O", "O", "O", "O", "Be", "Be", "Be", "Be", "O", "O", "O", "O", "O", "O", "O", "O", "Al", "Al", "Al", "Al", "Al", "Al", "Al", "Al", "O", "O", "O", "O", "O", "O", "O", "O", "Be", "Be", "Be", "Be", "O", "O", "O", "O", "O", "O", "O", "O", "Al", "Al", "Al", "Al", "Al", "Al", "Al", "Al", "O", "O", "O", "O", "O", "O", "O", "O", "Be", "Be", "Be", "Be", "O", "O", "O", "O", "O", "O", "O", "O", "Al", "Al", "Al", "Al", "Al", "Al", "Al", "Al", "O", "O", "O", "O", "O", "O", "O", "O", "Be", "Be", "Be", "Be", "O", "O", "O", "O", "O", "O", "O", "O", "Al", "Al", "Al", "Al", "Zn", "Zn", "Zn", "Zn", "Zn", "Zn", "Zn", "Zn", "Cu", "Cu", "Cu", "Cu", "Cu", "Cu", "Cu", "Cu", "Zn", "Zn", "Zn", "Zn", "Zn", "Zn", "Zn", "Zn", "Cu", "Cu", "Cu", "Cu", "Cu", "Cu", "Cu", "Cu", "Zn", "Zn", "Zn", "Zn", "Zn", "Zn", "Zn", "Zn", "Cu", "Cu", "Cu", "Cu", "Cu", "Cu", "Cu", "Cu", "Zn", "Zn", "Zn", "Zn", "Zn", "Zn", "Zn", "Zn", "Cu", "Cu", "Cu", "Cu", "Cu", "Cu", "Cu", "Cu"], "positions_angstrom": [[1.364, -4.686, 5.519], [1.364, -9.101, 5.519], [6.828, -4.686, 5.519], [6.828, -9.101, 5.519], [5.38, -5.501, 5.5], [5.38, -9.916, 5.5], [10.844, -5.501, 5.5], [10.844, -9.916, 5.5], [2.813, -5.5, 5.5], [2.813, -9.916, 5.5], [8.277, -5.5, 5.5], [8.277, -9.916, 5.5], [4.097, -4.747, 6.069], [4.097, -9.162, 6.069], [9.56, -4.747, 6.069], [9.56, -9.162, 6.069], [4.097, -7.661, 6.333], [4.097, -3.246, 6.333], [9.561, -7.661, 6.333], [9.561, -12.077, 6.333], [1.365, -7.681, 6.449], [1.365, -3.266, 6.449], [6.829, -7.681, 6.449], [6.829, -3.266, 6.449], [5.394, -6.652, 7.04], [5.394, -2.237, 7.04], [10.858, -6.652, 7.04], [10.858, -11.068, 7.04], [2.8, -6.652, 7.04], [2.8, -2.237, 7.04], [8.264, -6.652, 7.04], [8.264, -11.068, 7.04], [4.097, -5.509, 7.7], [4.097, -9.924, 7.7], [9.561, -5.509, 7.7], [9.561, -9.924, 7.7], [1.365, -5.653, 7.851], [1.365, -1.238, 7.851], [6.829, -5.653, 7.851], [6.829, -10.069, 7.851], [1.365, -8.529, 8.078], [1.365, -4.114, 8.078], [6.829, -8.529, 8.078], [6.829, -4.114, 8.078], [0.095, -7.742, 8.639], [0.095, -3.327, 8.639], [5.559, -7.742, 8.639], [5.559, -3.327, 8.639], [2.635, -7.742, 8.64], [2.635, -3.327, 8.64], [8.099, -7.742, 8.64], [8.099, -3.327, 8.64], [4.098, -8.807, 9.202], [4.098, -4.392, 9.202], [9.562, -8.807, 9.202], [9.562, -4.392, 9.202], [1.362, -6.59, 9.636], [1.365, -2.173, 9.631], [6.827, -6.594, 9.63], [6.829, -11.0, 9.627], [5.376, -5.542, 10.234], [5.371, -9.956, 10.23], [10.839, -5.535, 10.224], [10.841, -9.949, 10.226], [2.816, -5.542, 10.237], [2.809, -9.952, 10.237], [8.278, -5.537, 10.223], [8.277, -9.949, 10.228], [4.093, -6.327, 10.876], [4.088, -1.907, 10.874], [9.561, -6.321, 10.858], [9.558, -10.728, 10.872], [4.092, -7.883, 10.938], [4.092, -3.469, 10.926], [9.561, -7.876, 10.925], [9.563, -12.287, 10.916], [1.35, -7.671, 11.16], [1.363, -3.262, 11.148], [6.822, -7.676, 11.148], [6.832, -3.267, 11.135], [5.478, -8.831, 11.777], [5.475, -4.408, 11.763], [0.014, -4.407, 11.768], [0.008, 0.02, 11.765], [2.703, -8.821, 11.792], [2.712, -4.414, 11.782], [8.176, -8.817, 11.782], [8.185, -4.395, 11.744], [4.1, -5.527, 12.427], [4.092, -9.937, 12.416], [9.557, -5.503, 12.39], [9.561, -9.929, 12.398], [1.358, -5.36, 12.587], [1.34, -0.946, 12.582], [6.84, -5.367, 12.577], [6.828, -9.78, 12.575], [1.351, -6.904, 12.678], [1.368, -2.483, 12.634], [6.832, -6.92, 12.651], [6.834, -11.313, 12.631], [0.026, -7.643, 13.328], [0.053, -3.221, 13.29], [5.527, -7.663, 13.302], [5.529, -3.242, 13.255], [2.642, -7.666, 13.3], [2.677, -3.227, 13.281], [8.14, -7.64, 13.28], [8.157, -3.225, 13.271], [4.073, -6.745, 13.777], [4.119, -2.299, 13.783], [9.552, -6.668, 13.757], [9.542, -11.049, 13.825], [6.94, -13.253, 14.395], [6.754, -8.836, 14.622], [5.123, -13.661, 16.113], [12.223, -17.565, 14.536], [12.054, -13.286, 14.558], [9.372, -16.65, 16.131], [14.397, -13.959, 15.947], [13.425, -19.183, 16.023], [7.27, -15.06, 16.086], [5.69, -10.744, 15.95], [4.623, -7.267, 16.154], [10.784, -19.042, 15.95], [9.692, -14.208, 15.963], [8.36, -10.16, 15.991], [14.161, -16.43, 16.159], [11.985, -15.117, 16.123], [8.444, -14.216, 18.101], [7.17, -10.554, 18.063], [5.789, -15.317, 18.099], [12.337, -17.215, 17.632], [11.392, -13.272, 17.738], [9.843, -9.358, 18.079], [4.743, -11.767, 18.028], [13.921, -12.246, 17.933], [7.415, -12.529, 16.592], [5.12, -9.095, 17.944], [14.535, -18.442, 18.095], [10.528, -15.634, 18.103], [9.424, -11.815, 17.774], [7.701, -16.843, 17.925], [13.419, -14.866, 18.109], [11.925, -10.837, 18.058], [7.828, -12.413, 20.038], [6.462, -8.55, 20.038], [5.096, -13.517, 20.038], [11.926, -15.173, 20.038], [10.56, -11.309, 20.038], [9.194, -16.277, 20.038], [14.658, -14.069, 20.038], [13.292, -19.036, 20.038], [7.145, -14.897, 20.038], [5.779, -11.033, 20.038], [4.413, -7.17, 20.038], [11.243, -17.657, 20.038], [9.877, -13.793, 20.038], [8.511, -9.93, 20.038], [13.975, -16.553, 20.038], [12.609, -12.689, 20.038], [8.511, -14.345, 22.093], [7.145, -10.482, 22.093], [5.779, -15.449, 22.093], [12.609, -17.105, 22.093], [11.243, -13.241, 22.093], [9.877, -9.378, 22.093], [4.413, -11.585, 22.093], [13.975, -12.137, 22.093], [6.462, -12.965, 22.093], [5.096, -9.102, 22.093], [14.658, -18.485, 22.093], [10.56, -15.725, 22.093], [9.194, -11.861, 22.093], [7.828, -16.829, 22.093], [13.292, -14.621, 22.093], [11.926, -10.758, 22.093]]}, "notes_on_the_results": {"warnings": ["The first layer's atoms have moved sideways against one another by 1.0 Å in rms, so that layer has turned or rearranged under the rest of the film, and the results are for that structure. In PET-MAD this placing takes 1.32 J/m² to part, against a median of 1.07 for all 16.", "The first layer has been pulled out of shape. For 1 of its 8 Zn, the nearest atom of the film's other layers is 3.53 Å away, against 2.53 Å as it was laid. Parting the film just behind that layer wasn't calculated.", "The ceramic's top, from which the height is taken, is at its highest Al, and 0.48 Å above the bare face's. Of the atoms in its outer 1 Å, 4 of 4 Al have risen by 0.44 to 0.51 Å and 3 of 4 Be have sunk by 0.12 to 0.15 Å. The rest have kept their heights within 0.1 Å.", "Relaxed from where they part, the two sides would give 1.80 J/m². The work to part is less, since a side lies lower when it's relaxed as it was first made.", "In every placing that PET-MAD tried, some atom left its layer, so this interface is not abrupt."]}, "run_times": ["search of a film's placings with PET-MAD (176 atoms): 240 s on 16 vCPUs (AMD EPYC).", "r²SCAN+rVV10 relaxation of a slab, 6 runs (64 to 176 atoms): 71 to 1,326 s each on 16 vCPUs (AMD EPYC, Intel Xeon).", "r²SCAN+rVV10 levels of a slab (176 atoms): 141 s on 16 vCPUs (AMD EPYC)."]}